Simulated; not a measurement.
{"material": "amorphous Hf₀.₇Ga₀.₃O₁.₈₅ on SiGe₃", "family": "amorphous insulators on silicon, germanium and other cubic channels", "design": {"channel": "SiGe3", "host": "Hf", "guest": "Ga", "share": 0.3, "nitrogen": 0}, "what": "one cell of amorphous Hf₀.₇Ga₀.₃O₁.₈₅", "formula": "Ga12Hf28O74", "method": "Quenched from the melt with the learned potential PET-MAD, which also gave the vibrations, and relaxed with its cell in r²SCAN (our DFT code). The gap with vibrations is from one snapshot, so its difference from the gap at rest is noisy. A gap is at Γ. It passes over one filled level for every 20 anions, and up to as many empty ones that are spread over fewer than ten atoms. The optical permittivity is from r²SCAN in VASP.", "check_against_measurements": {"summary": "This method failed its check, against internal photoemission from one group on 12 channels and photoemission from seven groups on silicon. Between channels, a change in the insulator's conduction edge over the channel's valence edge was 0.68 eV off (root mean square), where 0.5 was allowed and predicting no change gives 0.70. A change of insulator was 0.69 eV off for electrons, against 0.64, and 0.87 for holes, against 0.92. Without silica, both were about twice as far off as predicting no change. Against internal photoemission, the conduction edges of insulators other than silica lay 0.5 eV too low on silicon, on average, and 0.5 eV too high on germanium. Barriers for holes were 0.7 eV too high on average, and Al₂O₃'s and HfO₂'s on silicon 0.9 to 2.3 eV too high. Nine of the alloy channels weren't compared, SiGe among them. The channel's gap, which the barrier for electrons subtracts, is unchecked, as are the density, the permittivity and the bonds.", "properties": {}}, "caveats": ["By our own rule, a cell is partly crystallised if its cations' strongest Bragg peak is over half a perfect crystal's. Glassy ones have 0.15 to 0.4 of it, and some lie between.", "The hybrid's gaps of these glasses can miss those of real films by about 2 eV either way. Silica's is 9.9 eV against a measured 8.9 (Afanas'ev and Stesmans, 2000)."], "quench_ps": 13.8, "partly_crystallised": false, "density_g_cm3": 7.295, "optical_permittivity_zz": 3.562, "gap_ev": {"r2scan": 4.133, "hse06": 5.204, "dielectric_dependent_pbe0": 6.25, "dielectric_dependent_pbe0_with_vibrations": 5.976}, "cations": {"Ga": {"anions_around": 4.25, "median_bond_angstrom": 1.871}, "Hf": {"anions_around": 6.286, "median_bond_angstrom": 2.099}}, "largest_force_left_ev_angstrom": 0.022, "structure_from_learned_potential": {"lattice_angstrom": [[11.724, 0.0, 0.0], [0.0, 11.724, 0.0], [0.0, 0.0, 11.724]], "sites_fractional": [["O", 0.5322, 0.8162, 0.3028], ["Ga", 0.7013, 0.7971, 0.0513], ["O", 0.4064, 0.7161, 0.0128], ["O", 0.206, 0.1232, 0.8418], ["Hf", 0.6875, 0.8322, 0.3622], ["O", 0.6582, 0.6385, 0.0825], ["Hf", 0.6426, 0.99, 0.891], ["O", 0.0385, 0.7001, 0.3282], ["Hf", 0.0217, 0.6373, 0.9985], ["O", 0.1255, 0.1647, 0.5059], ["O", 0.7575, 0.8521, 0.1839], ["Hf", 0.2895, 0.5273, 0.5242], ["O", 0.9958, 0.0558, 0.7379], ["Hf", 0.1869, 0.6251, 0.2621], ["O", 0.5452, 0.2223, 0.3672], ["O", 0.7602, 0.6779, 0.314], ["Hf", 0.8469, 0.4037, 0.5933], ["Hf", 0.7387, 0.1907, 0.7342], ["O", 0.882, 0.4993, 0.2995], ["Hf", 0.8765, 0.3225, 0.3231], ["O", 0.6737, 0.4449, 0.2364], ["O", 0.3174, 0.3805, 0.4133], ["O", 0.6715, 0.7743, 0.5172], ["O", 0.1713, 0.7198, 0.9753], ["O", 0.6853, 0.063, 0.0357], ["Hf", 0.2007, 0.7285, 0.7994], ["O", 0.7153, 0.0099, 0.3872], ["O", 0.0543, 0.3124, 0.2775], ["Hf", 0.5293, 0.2916, 0.9448], ["O", 0.404, 0.1889, 0.9753], ["O", 0.571, 0.8558, 0.9906], ["Hf", 0.8801, 0.0313, 0.3275], ["O", 0.6, 0.8441, 0.7577], ["O", 0.5386, 0.5788, 0.3858], ["O", 0.1412, 0.5109, 0.3964], ["O", 0.8992, 0.0679, 0.1603], ["O", 0.7486, 0.364, 0.4467], ["Ga", 0.7004, 0.7662, 0.6687], ["Hf", 0.7012, 0.5378, 0.3849], ["O", 0.2829, 0.4431, 0.8211], ["O", 0.2948, 0.8671, 0.8701], ["Hf", 0.3218, 0.0457, 0.9289], ["Hf", 0.047, 0.1567, 0.8746], ["O", 0.9765, 0.3844, 0.4706], ["Ga", 0.6057, 0.2988, 0.2293], ["Ga", 0.2767, 0.802, 0.0599], ["Hf", 0.134, 0.4497, 0.739], ["O", 0.849, 0.8187, 0.6884], ["O", 0.7758, 0.3808, 0.7542], ["O", 0.3508, 0.5577, 0.212], ["O", 0.2314, 0.3615, 0.0961], ["Ga", 0.6807, 0.5157, 0.8197], ["O", 0.4302, 0.5044, 0.6098], ["O", 0.5543, 0.4078, 0.8104], ["Hf", 0.7925, 0.1788, 0.0772], ["Ga", 0.1813, 0.0533, 0.3936], ["O", 0.761, 0.4701, 0.9506], ["O", 0.8846, 0.6454, 0.1113], ["O", 0.9467, 0.9742, 0.5029], ["Ga", 0.8868, 0.3772, 0.884], ["Ga", 0.3953, 0.2623, 0.3454], ["O", 0.743, 0.2079, 0.2692], ["Hf", 0.9767, 0.5663, 0.4326], ["Hf", 0.1527, 0.3207, 0.4257], ["O", 0.1844, 0.9158, 0.4633], ["O", 0.3702, 0.688, 0.7687], ["O", 0.8188, 0.5587, 0.5138], ["O", 0.2741, 0.765, 0.2135], ["O", 0.9028, 0.1728, 0.4187], ["O", 0.669, 0.1705, 0.5862], ["O", 0.6116, 0.1773, 0.8463], ["O", 0.0013, 0.9992, 0.9486], ["Hf", 0.789, 0.5055, 0.1173], ["Ga", 0.8932, 0.7673, 0.2136], ["O", 0.2037, 0.601, 0.6542], ["O", 0.0658, 0.8109, 0.7413], ["O", 0.556, 0.6212, 0.8606], ["O", 0.4474, 0.317, 0.2069], ["O", 0.9269, 0.7299, 0.8871], ["Hf", 0.9831, 0.1162, 0.5802], ["O", 0.9763, 0.4619, 0.9904], ["Ga", 0.5199, 0.6065, 0.0165], ["Ga", 0.6727, 0.1586, 0.433], ["O", 0.891, 0.8567, 0.3478], ["Hf", 0.0599, 0.9907, 0.1112], ["O", 0.0339, 0.325, 0.8166], ["Hf", 0.0366, 0.837, 0.452], ["O", 0.4678, 0.9893, 0.8586], ["O", 0.8845, 0.2386, 0.6408], ["O", 0.2347, 0.9639, 0.0655], ["O", 0.1028, 0.5503, 0.1404], ["Hf", 0.91, 0.9067, 0.8262], ["O", 0.4665, 0.4569, 0.015], ["O", 0.014, 0.8308, 0.125], ["Hf", 0.9427, 0.6718, 0.7192], ["O", 0.1833, 0.3881, 0.5867], ["O", 0.7586, 0.6216, 0.7302], ["O", 0.7777, 0.8763, 0.9329], ["O", 0.871, 0.3404, 0.1423], ["Hf", 0.4333, 0.682, 0.3084], ["O", 0.7768, 0.0314, 0.7803], ["O", 0.0641, 0.1954, 0.0449], ["Ga", 0.3633, 0.4252, 0.1305], ["O", 0.0012, 0.7006, 0.5465], ["O", 0.0797, 0.594, 0.8301], ["Hf", 0.4646, 0.8062, 0.859], ["O", 0.6437, 0.2829, 0.0726], ["O", 0.2653, 0.1759, 0.3445], ["O", 0.0655, 0.016, 0.2903], ["Hf", 0.0701, 0.3565, 0.1093], ["O", 0.3057, 0.6628, 0.4167], ["O", 0.8547, 0.2228, 0.9165], ["Hf", 0.4227, 0.5202, 0.7732], ["O", 0.9701, 0.5017, 0.6668]]}, "structure_after_r2scan": {"lattice_angstrom": [[11.805, 0.102, -0.016], [0.102, 11.405, -0.0], [-0.016, -0.0, 11.868]], "sites_fractional": [["O", 0.526, 0.8233, 0.3113], ["Ga", 0.6969, 0.7999, 0.0537], ["O", 0.4008, 0.7202, 0.0087], ["O", 0.2077, 0.1288, 0.8397], ["Hf", 0.6824, 0.8365, 0.3647], ["O", 0.651, 0.6387, 0.0863], ["Hf", 0.641, 0.9912, 0.891], ["O", 0.0383, 0.6996, 0.3248], ["Hf", 0.024, 0.6388, 0.9968], ["O", 0.1267, 0.1602, 0.5047], ["O", 0.7527, 0.8575, 0.1841], ["Hf", 0.2908, 0.5253, 0.525], ["O", 0.9966, 0.0557, 0.7379], ["Hf", 0.1866, 0.6234, 0.2637], ["O", 0.5508, 0.2219, 0.368], ["O", 0.7378, 0.6744, 0.3119], ["Hf", 0.8503, 0.4028, 0.595], ["Hf", 0.7388, 0.1948, 0.7405], ["O", 0.8771, 0.5016, 0.3011], ["Hf", 0.8798, 0.3214, 0.319], ["O", 0.6725, 0.4405, 0.2434], ["O", 0.3188, 0.3787, 0.4111], ["O", 0.6707, 0.777, 0.5178], ["O", 0.1722, 0.7227, 0.9717], ["O", 0.6872, 0.0641, 0.0354], ["Hf", 0.2017, 0.7318, 0.7972], ["O", 0.7145, 0.0212, 0.3973], ["O", 0.055, 0.3122, 0.2768], ["Hf", 0.5308, 0.2926, 0.9495], ["O", 0.4051, 0.1921, 0.9783], ["O", 0.5676, 0.8555, 0.9881], ["Hf", 0.8708, 0.0361, 0.3247], ["O", 0.5996, 0.8462, 0.757], ["O", 0.5285, 0.5755, 0.3945], ["O", 0.1401, 0.5092, 0.3962], ["O", 0.9034, 0.066, 0.1586], ["O", 0.7479, 0.344, 0.449], ["Ga", 0.7015, 0.7685, 0.6677], ["Hf", 0.6908, 0.5354, 0.3892], ["O", 0.2878, 0.4371, 0.816], ["O", 0.2933, 0.8737, 0.8593], ["Hf", 0.3214, 0.0491, 0.9285], ["Hf", 0.0484, 0.154, 0.8728], ["O", 0.9762, 0.3833, 0.47], ["Ga", 0.6094, 0.2906, 0.2297], ["Ga", 0.2734, 0.8012, 0.0634], ["Hf", 0.1384, 0.4469, 0.7366], ["O", 0.848, 0.8211, 0.6894], ["O", 0.7828, 0.3816, 0.7571], ["O", 0.354, 0.5577, 0.214], ["O", 0.2339, 0.3561, 0.1054], ["Ga", 0.6846, 0.5196, 0.8248], ["O", 0.43, 0.4991, 0.6112], ["O", 0.5608, 0.4075, 0.8147], ["Hf", 0.7953, 0.179, 0.0754], ["Ga", 0.1828, 0.0481, 0.3922], ["O", 0.7698, 0.4768, 0.9536], ["O", 0.8832, 0.6469, 0.1106], ["O", 0.9397, 0.9703, 0.5022], ["Ga", 0.8921, 0.3803, 0.886], ["Ga", 0.3989, 0.2576, 0.344], ["O", 0.7546, 0.2025, 0.2566], ["Hf", 0.974, 0.5651, 0.4306], ["Hf", 0.1549, 0.3181, 0.4239], ["O", 0.1828, 0.9108, 0.4675], ["O", 0.3709, 0.6866, 0.767], ["O", 0.8135, 0.5534, 0.5102], ["O", 0.2709, 0.7677, 0.2154], ["O", 0.9143, 0.1726, 0.4138], ["O", 0.6532, 0.1763, 0.6037], ["O", 0.6139, 0.1771, 0.8514], ["O", 0.0024, 0.9957, 0.9485], ["Hf", 0.7819, 0.5101, 0.1242], ["Ga", 0.8945, 0.7785, 0.2033], ["O", 0.203, 0.6023, 0.652], ["O", 0.064, 0.8121, 0.7394], ["O", 0.5557, 0.6238, 0.8638], ["O", 0.4514, 0.3094, 0.2061], ["O", 0.9275, 0.7275, 0.8842], ["Hf", 0.9855, 0.1105, 0.5786], ["O", 0.9913, 0.459, 0.9837], ["Ga", 0.5155, 0.61, 0.0168], ["Ga", 0.6735, 0.1765, 0.4542], ["O", 0.885, 0.8553, 0.3427], ["Hf", 0.0623, 0.9968, 0.1109], ["O", 0.0334, 0.3225, 0.8079], ["Hf", 0.0353, 0.8382, 0.4434], ["O", 0.467, 0.9945, 0.8579], ["O", 0.8755, 0.2295, 0.6314], ["O", 0.2357, 0.9661, 0.0631], ["O", 0.1043, 0.551, 0.1405], ["Hf", 0.9069, 0.9064, 0.8298], ["O", 0.4628, 0.4577, 0.0157], ["O", 0.0172, 0.8292, 0.1177], ["Hf", 0.9478, 0.6739, 0.7147], ["O", 0.1856, 0.3852, 0.5839], ["O", 0.7587, 0.6199, 0.7274], ["O", 0.7757, 0.8726, 0.9358], ["O", 0.8755, 0.3468, 0.139], ["Hf", 0.4292, 0.6853, 0.314], ["O", 0.7769, 0.0309, 0.7846], ["O", 0.0696, 0.1898, 0.045], ["Ga", 0.3654, 0.4216, 0.1326], ["O", 0.9951, 0.703, 0.541], ["O", 0.0844, 0.5934, 0.8279], ["Hf", 0.4632, 0.8088, 0.855], ["O", 0.6476, 0.2903, 0.0732], ["O", 0.2681, 0.1712, 0.3448], ["O", 0.0662, 0.0041, 0.2919], ["Hf", 0.0733, 0.3569, 0.1106], ["O", 0.3009, 0.6639, 0.4171], ["O", 0.8607, 0.2224, 0.9176], ["Hf", 0.4254, 0.5166, 0.7723], ["O", 0.9741, 0.5012, 0.6615]]}, "run_times": ["r²SCAN and HSE06 on the channel's crystal in our DFT code (8 atoms): 227 s on 16 vCPUs (AMD EPYC).", "melt, quench and vibrations of the glass with PET-MAD, 6 runs (114 atoms): 1,248 to 3,515 s each on 4 vCPUs (AMD EPYC, Intel Xeon).", "r²SCAN relaxation of the glass in our DFT code, 6 runs (114 atoms): 141 to 385 s each on 16 vCPUs (AMD EPYC).", "levels of the glass in our DFT code, once with HSE06 and twice with dielectric-dependent PBE0, 6 runs (114 atoms): 635 to 1,113 s each on 16 vCPUs (AMD EPYC, Intel Xeon).", "melt and quench of the insulator on the channel with PET-MAD, 10 runs (235 atoms): 595 to 1,484 s each on 16 vCPUs (AMD EPYC, Intel Xeon).", "r²SCAN relaxation of the stack in our DFT code, 10 runs (235 atoms): 213 to 1,477 s each on 16 vCPUs (AMD EPYC, Intel Xeon)."]}